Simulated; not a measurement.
{"formula": "Ba2CaCuV2F14", "space_group": "C2/c", "property": "refractive index and optical absorption", "method": {"name": "r²SCAN+U by independent particles, moved to HSE06's gap, without excitons, local fields, phonons or spin–orbit coupling", "program": "dft", "known_error": "We have no test on magnets, and in our tests on 54 other crystals with direct gaps over 1.2 eV, it missed the refractive index measured below the gap by 3% on average."}, "notes": ["The onsets share the error of HSE06's gap. In our tests on 44 magnetic insulators of 3d metals, HSE06 missed the measured gap, mostly an edge of absorption, by 0.7 eV on average, and was usually too wide.", "Coordinates of k are in the reciprocal axes of the conventional cell.", "The remaining notes are on the crystal's structure and ground state.", "r²SCAN+U can choose the wrong magnetic order, or give one to a crystal that really has none."], "caution": "Some of these results are doubtful; see the notes after them.", "values": {"refractive_index_at_long_wavelengths": 1.56, "electronic_permittivity": 2.43, "refractive_index_at_589_nm": 1.59, "refractive_index_at_589_nm_by_polarisation": {"at 44° from c": 1.56, "at 42° from a": 1.59, "along b": 1.6}, "birefringence_at_long_wavelengths": 0.023, "birefringence_at_589_nm": 0.045, "abbe_number": 21, "onset_of_direct_absorption_at_1_per_μm_eV": 3.3, "onset_above_band_gap_eV": 0.0, "onset_of_direct_absorption_at_10_per_μm_eV": 3.37, "direct_absorption_at_589_nm_per_μm": 0, "efficiency_of_an_ideal_solar_cell_0.5_μm_thick_by_direct_absorption_percent": 1.2}, "structure": {"cell": {"a": 13.809, "b": 5.368, "c": 14.812, "beta": 91.93}, "sites": [["Ba", "8f", 0.1893, 0.4332, 0.1225], ["Ca", "4e", 0, 0.9202, 0.25], ["Cu", "4a", 0, 0, 0], ["V", "8f", 0.1208, 0.4769, 0.3761], ["F", "8f", 0.0085, 0.4263, 0.6553], ["F", "8f", 0.0522, 0.0668, 0.1167], ["F", "8f", 0.0839, 0.2876, 0.4852], ["F", "8f", 0.1218, 0.205, 0.292], ["F", "8f", 0.1379, 0.2377, 0.9547], ["F", "8f", 0.1597, 0.2976, 0.7761], ["F", "8f", 0.2473, 0.0905, 0.5941]], "relaxed_in": "r²SCAN+U (U = 1 eV on V)", "starting_structure": "a calculated one from the Materials Project"}, "ground_state": {"method": "r²SCAN+U", "program": "dft", "energy_above_hull_meV_per_atom": 0, "magnetic_order": "ferrimagnetic", "kind_of_order_is_decided_in_this_method": false}, "notes_on_the_results": {"notes": ["Every transition is moved up by 2.23 eV, which makes the least direct gap 3.30 eV, as in HSE06. That is also its band gap.", "The transition across r²SCAN+U's least direct gap, at the zone-boundary point k = (1, 0, 0), is forbidden or nearly so: its Kane energy 2|p|²/m is under 0.01 eV. No transition at that point up to 3.0 eV higher has a mean Kane energy of 1 eV. But absorption is strong just above that gap, so the transition across the least direct gap doesn't describe the edge.", "The polarisations' onsets lie close together: their spread, from where one reaches 1 per μm to where all do, is 0.02 eV.", "Up to 10 eV, the mean ε₂, smoothed, has peaks of 1.6 at 3.4 eV, 0.19 at 5.0 eV and 0.73 at 8.2 eV.", "The shift exceeds the gap that it corrects, so the strength of the absorption near the edge is uncertain. Where that absorption is strong, the index is uncertain too, even at long wavelengths. In a magnet one shift for all transitions is crude, and those within an ion's own shell, which colour many such crystals, are missing.", "The remaining notes are on the crystal's structure and ground state.", "The magnetic order is undecided, since the lowest states are too close to rank with confidence.", "The crystal has moments on Cu, which has no U, and in our tests on such compounds the gap in r²SCAN+U was typically a third of HSE06's."]}, "run_times": {"this_property": ["HSE06 single point with band energies (40 atoms, 15 k-points, bands at 6 k-points, spin-polarised): 2.0 min on 32 vCPUs (AMD EPYC).", "r²SCAN+U single point with independent-particle optics, 2 runs (40 atoms, 80 k-points, spin-polarised): 5.0 min (1 k-point for the optics, 101 empty bands) and 28 min (168 empty bands) on 16 vCPUs (AMD EPYC).", "Together these used 9.9 vCPU-hours."]}}